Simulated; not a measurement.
{"material": "amorphous SiO₂/largely crystalline HfO₂ with an oxide layer of 50% Ge and 50% V, at 3.6×10¹⁴ cations/cm²", "family": "thinner and thicker dipole layers between amorphous silica and largely crystalline hafnia", "design": {"dopant": "V", "codopant": "Ge", "share": 50, "cations": 4}, "added_cations_1e14_per_cm2": {"Ge": 1.81, "V": 1.81}, "method": "Learned potentials made this structure. NEP89 quenched the two films, and PET-MAD relaxed them, and then, with every mass set to 25 u, melted the middle of the stack at 5000 K, held it at 3200 K for 4.5 ps, cooled it to 1400 K in 9 ps and then to 100 K, and relaxed it. r²SCAN at 500 eV (PAW, Γ point, dipole correction) then relaxed it for up to 12 steps, towards 0.12 eV/Å. Atoms tagged 0 stayed where the potentials put them, and those tagged 2 moved as one body. The undoped stacks' and crystalline oxides' values were calculated beforehand in the DFT code, with the same PAW files. A threshold shift is the vacuum step of a blank, which is the same stack with a layer of HfO₂, less this stack's. The blank's layer has as many cations as this one. What HSE06 adds to the blank is taken from a blank with eight. No cell was tested for whether bonds still join the silica to the hafnia.", "check_against_measurements": "At this dose the method failed its check. With La, Al and Y, mean shifts from the blank were 0.165 V off, where predicting no shift gives 0.166, though the three came out in the measured order. From the stack with no layer, which wasn't the check's zero, they were 0.05 V off. The measured values were interpolated or scaled from other doses, and the other elements and quantities are unchecked at this one. No measured shift was compared for Ge. No measured shift was compared for V.", "limits": "There is no silicon channel, gate metal or fixed charge, and the layer was put at the interface by hand. The potentials have no explicit long-range electrostatics. PET-MAD's energies favour large dipoles more than r²SCAN's do, so it probably exaggerates differences between layers. The slab's free faces can set its gap. The melt's height is fixed by an assumed volume for each oxide, which the added thickness mostly repeats.", "note": "This is one small glass. Its step scatters from glass to glass by 0.6 to 1.2 V, depending on the layer, so only the mean of many is a prediction. A state's shares are as the DFT code divides it among the atoms, and another division would give other shares.", "zero_of_the_shifts": "The blank only adds HfO₂ to HfO₂, which should shift nothing, yet its vacuum step lies 0.21 ± 0.05 V from that of the stack with no layer, for an unknown cause. So the zero of these shifts is unsure by about that much, and those from the blank were mostly more negative than the measured ones. This layer's mean shift is negative from the blank and positive from the stack with no layer, so the calculation doesn't show which way it moves a threshold.", "threshold_shift_of_all_cells_V": {"mean": -0.14, "standard_error": 0.072, "cells": 121, "mean_from_the_stack_with_no_layer": 0.063}, "r2SCAN": {"vacuum_step_hafnia_less_silica_eV": -1.19, "slab_gap_eV": 1.74, "highest_filled_state_shares": {"O": 0.93, "Si": 0.07, "Hf": 0.0, "V": 0.0, "Ge": 0.0}, "lowest_empty_state_shares": {"O": 0.27, "Si": 0.0, "Hf": 0.03, "V": 0.7, "Ge": 0.0}, "threshold_shift_V": -0.032, "largest_force_left_eV_per_angstrom": 0.086, "dopants": {"Ge": {"effective_coordination_number": 4.93, "oxygen_bond_angstrom": 1.864, "share_of_its_oxygens_on_Si": 0.22, "share_of_its_oxygens_on_Hf": 0.78}, "V": {"effective_coordination_number": 4.13, "oxygen_bond_angstrom": 1.745, "share_of_its_oxygens_on_Si": 0.0, "share_of_its_oxygens_on_Hf": 0.89}}, "Si_O_Si_bridges": 43, "oxygens_on_one_Si": 9, "O_O_bonds": 0}, "structure_from_the_learned_potentials": {"cell_angstrom": [10.5, 10.5, 28.0], "elements": "O O Si O Si O Si O O O O Si O Si O O Si O O O O O O Si O O O O Si O O O Si Si Si O O Si O O Si O Si O O Si Si O O Si O Si Si O Si Si O O O O O O O O O O O Si O O Si Si Hf O O Hf O Hf Hf O O O O O O Hf O Hf O O O O O Hf Hf O Hf Hf O O Hf Hf O O Hf Hf Hf O O Hf O Hf O O O O O O Hf Hf O O O Hf O Hf O O O O O O O O O O O O Hf O O O Hf Hf O O V Ge V O O Ge O O O O O", "tags": "1110001100010010101011111100111101111010010011000101000010111001101101012222221122122222112122221221112112112121112222121212112111211111211211211111111111111", "positions_angstrom": [[7.385, 3.122, 10.565], [3.065, 5.396, 10.002], [1.614, 5.91, 10.576], [10.055, 2.446, 8.999], [4.059, 4.326, 6.049], [10.076, 6.903, 7.84], [3.031, 7.396, 12.677], [8.235, 0.688, 12.638], [9.13, 8.247, 5.962], [6.52, 6.773, 7.804], [8.006, 0.011, 5.894], [4.347, 9.051, 10.295], [5.602, 4.932, 5.983], [1.937, 6.441, 5.741], [1.216, 7.272, 9.778], [5.473, 0.71, 6.631], [5.817, 6.443, 13.44], [7.048, 4.171, 8.036], [6.049, 7.652, 14.493], [9.766, 10.467, 7.747], [9.027, 0.326, 10.178], [5.603, 8.143, 9.942], [3.393, 9.167, 8.961], [3.212, 0.291, 9.238], [4.878, 3.5, 9.471], [9.206, 6.362, 12.162], [3.003, 5.303, 5.203], [2.064, 6.485, 7.366], [9.202, 10.316, 11.7], [6.114, 4.972, 14.068], [2.167, 3.102, 9.296], [4.25, 6.42, 13.035], [3.913, 1.186, 6.475], [8.123, 7.345, 11.476], [6.494, 3.519, 9.406], [3.835, 0.029, 15.172], [1.846, 6.44, 12.08], [9.46, 9.825, 6.257], [6.714, 6.839, 12.13], [7.665, 1.368, 8.088], [1.809, 9.397, 5.998], [7.994, 7.448, 9.836], [6.841, 5.403, 6.98], [6.835, 9.361, 8.007], [8.618, 8.829, 11.89], [0.698, 3.119, 10.022], [6.793, 7.977, 8.862], [0.389, 10.054, 5.473], [3.007, 0.001, 5.766], [4.115, 0.87, 13.827], [3.948, 2.685, 5.756], [3.407, 4.116, 9.074], [1.074, 7.456, 8.201], [0.328, 6.162, 5.436], [9.141, 1.09, 8.763], [9.542, 6.713, 6.314], [2.835, 0.802, 12.748], [3.537, 4.511, 7.529], [4.541, 0.219, 10.266], [5.655, 0.324, 13.388], [0.51, 4.719, 10.363], [3.166, 1.264, 7.921], [1.465, 8.93, 7.561], [0.872, 2.36, 11.464], [3.573, 8.494, 11.593], [2.218, 7.992, 5.236], [0.282, 10.42, 12.152], [7.205, 0.63, 13.856], [8.254, 5.712, 6.2], [1.934, 0.48, 10.196], [6.946, 0.243, 7.137], [1.54, 0.877, 11.733], [9.76, 8.882, 22.36], [2.756, 2.385, 20.791], [8.005, 4.789, 22.787], [8.008, 0.975, 21.272], [9.754, 2.387, 20.788], [4.507, 0.975, 21.275], [9.518, 6.103, 14.088], [7.895, 1.202, 19.096], [2.756, 7.633, 20.775], [1.008, 10.027, 22.792], [8.966, 8.655, 16.99], [8.011, 10.031, 22.792], [9.758, 5.106, 20.972], [6.258, 8.884, 22.364], [6.256, 10.36, 20.982], [1.009, 6.221, 21.255], [8.224, 6.471, 19.016], [9.148, 3.26, 16.74], [4.504, 10.03, 22.797], [0.88, 9.631, 15.877], [9.763, 7.633, 20.772], [2.758, 3.638, 22.373], [6.257, 3.642, 22.368], [8.005, 2.345, 22.744], [2.888, 2.686, 18.773], [9.756, 3.639, 22.37], [9.759, 10.36, 20.976], [1.902, 7.294, 16.741], [4.562, 0.2, 17.009], [8.086, 5.206, 17.424], [4.509, 2.343, 22.748], [9.901, 0.655, 17.281], [7.053, 8.102, 16.09], [1.008, 0.974, 21.27], [9.495, 2.228, 18.613], [0.825, 9.008, 18.817], [1.007, 7.585, 22.73], [9.887, 7.52, 18.577], [1.008, 4.783, 22.788], [1.384, 5.211, 16.695], [3.7, 5.236, 16.546], [5.871, 9.262, 17.068], [6.258, 5.106, 20.967], [8.01, 7.591, 22.726], [6.253, 2.386, 20.788], [2.759, 5.103, 20.974], [2.572, 7.79, 18.694], [8.008, 6.224, 21.253], [9.953, 1.171, 14.811], [4.509, 4.788, 22.788], [8.045, 3.719, 18.873], [2.757, 8.882, 22.362], [0.991, 1.432, 19.157], [5.862, 3.294, 15.094], [1.003, 2.34, 22.745], [4.178, 6.458, 18.937], [2.451, 8.214, 13.95], [7.265, 2.111, 14.511], [6.26, 7.636, 20.774], [0.922, 6.047, 14.805], [1.545, 3.968, 18.223], [2.759, 1.491, 17.202], [5.795, 1.774, 16.789], [10.056, 5.861, 17.278], [4.511, 7.59, 22.726], [3.167, 9.526, 17.975], [6.278, 2.55, 18.616], [2.757, 10.358, 20.979], [8.151, 6.212, 15.558], [4.614, 1.271, 19.098], [4.508, 6.222, 21.253], [1.377, 0.072, 17.648], [10.0, 8.121, 14.553], [1.042, 3.436, 15.616], [9.999, 2.858, 15.225], [1.195, 7.924, 15.125], [4.896, 5.418, 17.684], [6.303, 4.14, 17.002], [9.476, 4.015, 14.108], [9.557, 10.043, 15.786], [7.833, 9.999, 15.012], [1.079, 6.477, 19.161], [4.339, 2.44, 14.22], [6.229, 6.512, 17.277], [4.601, 3.899, 18.751]]}, "structure_after_r2SCAN": {"cell_angstrom": [10.5, 10.5, 28.0], "elements": "O O Si O Si O Si O O O O Si O Si O O Si O O O O O O Si O O O O Si O O O Si Si Si O O Si O O Si O Si O O Si Si O O Si O Si Si O Si Si O O O O O O O O O O O Si O O Si Si Hf O O Hf O Hf Hf O O O O O O Hf O Hf O O O O O Hf Hf O Hf Hf O O Hf Hf O O Hf Hf Hf O O Hf O Hf O O O O O O Hf Hf O O O Hf O Hf O O O O O O O O O O O O Hf O O O Hf Hf O O V Ge V O O Ge O O O O O", "tags": "1110001100010010101011111100111101111010010011000101000010111001101101012222221122122222112122221221112112112121112222121212112111211111211211211111111111111", "positions_angstrom": [[7.374, 3.121, 10.562], [3.049, 5.42, 10.009], [1.596, 5.942, 10.574], [10.055, 2.446, 8.999], [4.059, 4.326, 6.049], [10.076, 6.903, 7.84], [2.947, 7.518, 12.639], [8.179, 0.884, 12.537], [9.13, 8.247, 5.962], [6.52, 6.773, 7.804], [8.006, 0.011, 5.894], [4.345, 9.081, 10.256], [5.602, 4.932, 5.983], [1.937, 6.441, 5.741], [1.22, 7.306, 9.775], [5.473, 0.71, 6.631], [5.738, 6.673, 13.427], [7.048, 4.171, 8.036], [5.903, 7.972, 14.384], [9.766, 10.467, 7.747], [9.023, 0.319, 10.155], [5.593, 8.151, 9.934], [3.403, 9.196, 8.92], [3.19, 0.306, 9.237], [4.868, 3.53, 9.484], [9.228, 6.539, 12.082], [3.003, 5.303, 5.203], [2.064, 6.485, 7.366], [9.145, 10.417, 11.7], [6.048, 5.229, 14.092], [2.153, 3.128, 9.288], [4.175, 6.573, 13.039], [3.913, 1.186, 6.475], [8.088, 7.476, 11.451], [6.483, 3.535, 9.411], [3.786, 0.282, 15.108], [1.81, 6.496, 12.071], [9.46, 9.825, 6.257], [6.704, 6.955, 12.139], [7.665, 1.368, 8.088], [1.809, 9.397, 5.998], [8.014, 7.52, 9.819], [6.841, 5.403, 6.98], [6.835, 9.361, 8.007], [8.468, 8.974, 11.912], [0.676, 3.163, 9.996], [6.793, 7.977, 8.862], [0.389, 10.054, 5.473], [3.007, 0.001, 5.766], [4.05, 1.087, 13.74], [3.948, 2.685, 5.756], [3.398, 4.14, 9.081], [1.074, 7.456, 8.201], [0.328, 6.162, 5.436], [9.141, 1.09, 8.763], [9.542, 6.713, 6.314], [2.78, 0.929, 12.687], [3.537, 4.511, 7.529], [4.519, 0.248, 10.258], [5.577, 0.559, 13.274], [0.493, 4.761, 10.332], [3.166, 1.264, 7.921], [1.465, 8.93, 7.561], [0.827, 2.413, 11.438], [3.521, 8.563, 11.532], [2.218, 7.992, 5.236], [0.225, 10.486, 12.154], [7.115, 0.896, 13.724], [8.254, 5.712, 6.2], [1.894, 0.499, 10.174], [6.946, 0.243, 7.137], [1.48, 0.934, 11.696], [9.586, 9.287, 22.221], [2.583, 2.79, 20.652], [7.832, 5.194, 22.648], [7.835, 1.38, 21.133], [9.581, 2.792, 20.649], [4.334, 1.38, 21.136], [9.391, 6.378, 14.029], [7.738, 1.585, 18.955], [2.583, 8.037, 20.636], [0.834, 10.432, 22.653], [8.836, 9.02, 16.862], [7.838, 10.436, 22.654], [9.585, 5.51, 20.833], [6.085, 9.288, 22.225], [6.083, 10.764, 20.844], [0.836, 6.625, 21.116], [8.034, 6.879, 18.873], [8.93, 3.592, 16.603], [4.331, 10.435, 22.658], [0.755, 9.968, 15.734], [9.59, 8.038, 20.633], [2.585, 4.043, 22.234], [6.084, 4.046, 22.229], [7.832, 2.75, 22.605], [2.699, 3.043, 18.628], [9.583, 4.044, 22.231], [9.586, 10.764, 20.837], [1.712, 7.639, 16.633], [4.456, 0.516, 16.949], [7.891, 5.576, 17.321], [4.336, 2.748, 22.609], [9.759, 1.029, 17.133], [6.911, 8.456, 15.969], [0.835, 1.379, 21.131], [9.343, 2.601, 18.47], [0.67, 9.367, 18.675], [0.834, 7.989, 22.592], [9.724, 7.889, 18.442], [0.835, 5.188, 22.649], [1.198, 5.544, 16.61], [3.47, 5.601, 16.456], [5.764, 9.586, 17.031], [6.084, 5.511, 20.828], [7.837, 7.995, 22.587], [6.08, 2.79, 20.649], [2.586, 5.508, 20.835], [2.412, 8.148, 18.568], [7.835, 6.628, 21.114], [9.823, 1.472, 14.668], [4.336, 5.192, 22.65], [7.89, 4.098, 18.762], [2.584, 9.286, 22.224], [0.839, 1.78, 19.017], [5.755, 3.51, 15.017], [0.83, 2.745, 22.606], [4.014, 6.822, 18.813], [2.344, 8.414, 13.846], [7.172, 2.379, 14.372], [6.086, 8.041, 20.635], [0.769, 6.323, 14.724], [1.289, 4.275, 18.131], [2.628, 1.838, 17.064], [5.689, 2.092, 16.683], [9.87, 6.2, 17.176], [4.338, 7.994, 22.587], [3.012, 9.877, 17.86], [6.124, 2.931, 18.502], [2.584, 10.762, 20.84], [7.997, 6.592, 15.47], [4.453, 1.64, 18.967], [4.335, 6.627, 21.114], [1.237, 0.424, 17.51], [9.879, 8.426, 14.42], [0.854, 3.743, 15.552], [9.828, 3.155, 15.122], [1.056, 8.239, 15.008], [4.699, 5.763, 17.562], [6.113, 4.477, 16.916], [9.313, 4.307, 14.003], [9.433, 10.384, 15.664], [7.708, 10.3, 14.908], [0.916, 6.838, 19.021], [4.254, 2.67, 14.102], [6.029, 6.845, 17.126], [4.408, 4.261, 18.633]]}, "run_times": ["melt and quench of 2 cells with the learned potential PET-MAD, 64 runs (157 atoms): 1,964 to 4,456 s each on 4 vCPUs (AMD EPYC, Intel Xeon).", "r²SCAN relaxation, 128 runs (157 atoms): 90 to 927 s each on 16 vCPUs (AMD EPYC, Intel Xeon).", "HSE06 single point, 4 runs (157 atoms): 409 to 701 s each on 16 vCPUs (AMD EPYC)."]}